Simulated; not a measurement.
{"formula": "Ba6Zn2Ga", "space_group": "Immm", "property": "orbital make-up of the electronic states", "method": {"name": "r²SCAN, with Löwdin's projections of the states", "program": "our DFT code", "known_error": "In our tests on 61 crystals, our DFT code and VASP agreed within 0.05 eV on a centre and 1 point on a share nine times in ten, but another choice of orbitals often changes a share by 10 to 60% of itself, and typically moves a centre by 0.1 eV, or by 0.3 for an early metal's d and 0.7 for a metal's p."}, "notes": ["Our DFT code projects the states on free atoms' orbitals, made orthogonal by Löwdin's method, and our own script averages over energy, so counts and shares are approximate.", "A shell's centre is the mean energy of the middle 80% of its filled states, over all its element's atoms, and its marks are the means around their 10% and 90% points. Its count includes its share of the bonds, so a formally empty shell has one too.", "In our tests against measurement (in arXiv:1505.05245 and arXiv:2007.11150), r²SCAN put the d states of Zn and Cd 1.6 to 3.2 eV too high.", "Energies are from the Fermi level, and states are counted down to −17 eV. A shell may have gaps between its marks, so its centre is a mean and needn't be a level. Weight in a distant band can pull a mark far out, and the centre too.", "Densities of states are of both spins, and are converged to about 5%, except beside narrow peaks and in dips. Those at the Fermi level are averaged over about 0.1 eV, so beside a steep edge they take in its tail.", "The rest of the states lies in shells that aren't named, such as most elements' outer s, or in no orbital, as between the atoms. Most metals' empty p shells aren't projected on, so their neighbours' counts and shares take in part of that weight.", "The empty d shell of Ba is projected on for the shares, and not for the counts.", "The d shell of Ba is wide enough to take in part of the neighbours' states, so its weight at the Fermi level can be too high.", "These states are calculated without spin–orbit coupling, which would split Ba 5p.", "The remaining notes are on the crystal's structure and ground state.", "r²SCAN can give a metal moments that are too large, or that the real one lacks, and can choose the wrong order."], "structure": {"cell": {"a": 11.222, "b": 11.733, "c": 11.882}, "sites": [["Ba", "8l", 0, 0.2543, 0.3241], ["Ba", "8m", 0.261, 0, 0.3319], ["Ba", "8n", 0.1875, 0.1636, 0], ["Zn", "4g", 0, 0.3954, 0], ["Zn", "4i", 0, 0, 0.1713], ["Ga", "2b", 0, 0.5, 0.5], ["Ga", "2c", 0.5, 0.5, 0]], "relaxed_in": "r²SCAN", "starting_structure": "a calculated one from the Alexandria database"}, "values": {"filled_shells": {"Ba 5p": {"electrons_per_atom": 6.0, "centre_eV": -14.44, "lower_mark_eV": -14.7, "upper_mark_eV": -14.2}, "Zn 3d": {"electrons_per_atom": 10.0, "centre_eV": -7.27, "lower_mark_eV": -7.5, "upper_mark_eV": -7.1}, "Ga 4s": {"electrons_per_atom": 1.8, "centre_eV": -5.37, "lower_mark_eV": -5.7, "upper_mark_eV": -4.0}, "Ga 4p": {"electrons_per_atom": 3.3, "centre_eV": -0.77, "lower_mark_eV": -2.5, "upper_mark_eV": -0.2}}, "states_at_the_fermi_level_per_eV_per_atom": 0.83, "mean_states_per_eV_per_atom_in_ranges_from_the_fermi_level": {"−1.5 to 0 eV": 0.87, "−0.3 to 0 eV": 0.86, "0 to 0.3 eV": 0.83, "0 to 1.5 eV": 1.17}, "shares_at_the_fermi_level_percent": {"Ba 5d": 62, "Ga 4p": 15, "the rest": 22}, "states_at_the_fermi_level_per_eV_per_atom_of_its_element": {"Ba 5d": 0.78, "Zn 3d": 0.005, "Ga 4s": 0.036, "Ga 4p": 1.16}}, "ground_state": {"method": "r²SCAN", "program": "our DFT code", "energy_above_hull_meV_per_atom": 50, "magnetic_order": "ferromagnetic"}, "notes_on_the_results": {"notes": ["Within 1.5 eV of the Fermi level the density of states, per eV and atom and averaged over about 0.1 eV, is highest (1.65) at the upper end of that range. Within 1.5 eV of the Fermi level it is lowest (0.62) at −1.20 eV.", "The remaining notes are on the crystal's structure and ground state.", "The crystal lies 50 meV per atom above another structure of this formula, one from Alexandria in space group Fmmm."]}, "run_times": {"this_property": ["Our DFT code, r²SCAN single point with density of states, 2 runs (18 atoms, 5×5×5 k-mesh, 8×8×8 k-mesh for the density of states, spin-polarised): 25 to 29 min each on 16 vCPUs (Intel Xeon).", "Of these, the runs added for the analysis of the shells (methods run: r²SCAN) used 6.7 vCPU-hours.", "Of these, the runs added for the analysis of the Fermi level (methods run: r²SCAN) used 7.7 vCPU-hours.", "A calculation may also rest on runs that weren't added for it."]}}